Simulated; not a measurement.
{"series": "On β-ZrF₄(100), one Zr atom takes one CF₃COO after another", "what_changes": "their number", "about": "These values are gathered from the members' own records, and the series may have further members that aren't given here. A pair of members is compared in the methods that have both. The methods disagree on it if two put it in opposite orders, each by more than any stated margin, and it's otherwise too close to tell if one is within that margin. Signs are counted likewise. A percentage is null where the mean size is within the margin. Agreement between methods doesn't show that they're right.", "quantities": [{"quantity": "the energy to take up the last ligand from its acid, in eV", "methods_and_checks": ["A model of a step in thermal atomic layer etching. Materials and reagents are varied systematically, so this pair needn't be a known or workable etch. Each value is the energy of its equation's right side less the left, so a large positive one is a very unfavourable step. What isn't in square brackets is a gas. Each gas is the one written molecule, though some would condense or form dimers, as those of Al and Ga do strongly. Plane-wave PAW DFT, with no zero-point terms. Learned potentials proposed the structures, r²SCAN+rVV10 converged them, and any other method is a single point on those. RPBE has no dispersion term, so can put a state that dispersion binds, as it does a large adsorbed molecule, far too high. This sort missed our check against the temperatures at which chlorosilanes and TiCl₄ begin to etch fluoride powders, which tests only an order. Over 17 cases, the energy of an atom's whole removal from one flat face in r²SCAN+rVV10 put 28 of 38 like pairs (74%) in the measured order, where the mark was 75% and chance gives 50%. Those cases rest on seven slabs, and no other ligand or sort of surface was tested. With two or more ligands on the atom, one search alone can miss a far lower form. "], "members": [{"member": "1", "note": "[surface] + CF₃COOH → [Zr with 1 CF₃COO] + HF.", "r²SCAN+rVV10": -0.41, "HSE06-D3(BJ)": -0.37, "rev-vdW-DF2": -0.22, "RPBE": 0.47, "ωB97M-V": -0.43}, {"member": "2", "note": "[Zr with 1 CF₃COO] + CF₃COOH → [Zr with 2 CF₃COO] + HF.", "r²SCAN+rVV10": -0.25, "HSE06-D3(BJ)": -0.17, "rev-vdW-DF2": -0.03, "RPBE": 0.73, "ωB97M-V": -0.28}, {"member": "3", "note": "[Zr with 2 CF₃COO] + CF₃COOH → [Zr with 3 CF₃COO] + HF.", "r²SCAN+rVV10": -0.34, "HSE06-D3(BJ)": -0.24, "rev-vdW-DF2": -0.21, "RPBE": 0.46, "ωB97M-V": -0.39}, {"member": "4", "note": "[Zr with 3 CF₃COO] + CF₃COOH → [Zr with 4 CF₃COO] + HF. By a learned potential, the surface with 4 CF₃COO on its Zr atom and 4 F fewer is metastable by about 0.6 eV.", "r²SCAN+rVV10": 0.64, "HSE06-D3(BJ)": 0.94, "rev-vdW-DF2": 0.8, "RPBE": 1.65, "ωB97M-V": 0.62}], "agreement": {"margin": 0.03, "all methods but RPBE": {"on_each_member's_sign": {"agree": 3, "disagree": 0, "too_close_to_tell": 1}, "on_each_pair's_order": {"agree": 5, "disagree": 0, "too_close_to_tell": 1}}, "all methods": {"on_each_member's_sign": {"agree": 1, "disagree": 3}, "on_each_pair's_order": {"agree": 5, "disagree": 0, "too_close_to_tell": 1}}, "HSE06-D3(BJ) against r²SCAN+rVV10": {"on_each_member's_sign": {"agree": 4, "disagree": 0}, "on_each_pair's_order": {"agree": 6, "disagree": 0}, "mean_difference": 0.13, "mean_absolute_difference_as_percent_of_the_mean_size": 31.7, "mean_absolute_difference_in_changes_between_members_as_percent_of_their_mean_size": 24.7}, "rev-vdW-DF2 against r²SCAN+rVV10": {"on_each_member's_sign": {"agree": 3, "disagree": 0, "too_close_to_tell": 1}, "on_each_pair's_order": {"agree": 5, "disagree": 0, "too_close_to_tell": 1}, "mean_difference": 0.175, "mean_absolute_difference_as_percent_of_the_mean_size": 42.7, "mean_absolute_difference_in_changes_between_members_as_percent_of_their_mean_size": 9.3}, "ωB97M-V against r²SCAN+rVV10": {"on_each_member's_sign": {"agree": 4, "disagree": 0}, "on_each_pair's_order": {"agree": 6, "disagree": 0}, "mean_difference": -0.03, "mean_absolute_difference_as_percent_of_the_mean_size": 7.3, "mean_absolute_difference_in_changes_between_members_as_percent_of_their_mean_size": 3.1}, "RPBE against r²SCAN+rVV10": {"on_each_member's_sign": {"agree": 1, "disagree": 3}, "on_each_pair's_order": {"agree": 5, "disagree": 0, "too_close_to_tell": 1}, "mean_difference": 0.917, "mean_absolute_difference_as_percent_of_the_mean_size": 223.8, "mean_absolute_difference_in_changes_between_members_as_percent_of_their_mean_size": 22.5}}}, {"quantity": "the energy for the atom to leave with its ligands, in eV", "methods_and_checks": ["A model of a step in thermal atomic layer etching. Materials and reagents are varied systematically, so this pair needn't be a known or workable etch. Each value is the energy of its equation's right side less the left, so a large positive one is a very unfavourable step. What isn't in square brackets is a gas. Each gas is the one written molecule, though some would condense or form dimers, as those of Al and Ga do strongly. Plane-wave PAW DFT, with no zero-point terms. Learned potentials proposed the structures, r²SCAN+rVV10 converged them, and any other method is a single point on those. RPBE has no dispersion term, so can put a state that dispersion binds, as it does a large adsorbed molecule, far too high. This sort missed our check against the temperatures at which chlorosilanes and TiCl₄ begin to etch fluoride powders, which tests only an order. Over 17 cases, the energy of an atom's whole removal from one flat face in r²SCAN+rVV10 put 28 of 38 like pairs (74%) in the measured order, where the mark was 75% and chance gives 50%. Those cases rest on seven slabs, and no other ligand or sort of surface was tested. With two or more ligands on the atom, one search alone can miss a far lower form. "], "members": [{"member": "1", "note": "[Zr with 1 CF₃COO] → [vacancy] + ZrF₃(CF₃COO).", "r²SCAN+rVV10": 4.12, "HSE06-D3(BJ)": 3.75, "rev-vdW-DF2": 3.11, "RPBE": 0.65, "ωB97M-V": 4.18}, {"member": "2", "note": "[Zr with 2 CF₃COO] → [vacancy] + ZrF₂(CF₃COO)₂.", "r²SCAN+rVV10": 4.55, "HSE06-D3(BJ)": 4.12, "rev-vdW-DF2": 3.38, "RPBE": 0.36, "ωB97M-V": 4.61}, {"member": "3", "note": "[Zr with 3 CF₃COO] → [vacancy] + ZrF(CF₃COO)₃.", "r²SCAN+rVV10": 4.99, "HSE06-D3(BJ)": 4.51, "rev-vdW-DF2": 3.76, "RPBE": 0.31, "ωB97M-V": 5.11}, {"member": "4", "note": "[Zr with 4 CF₃COO] → [vacancy] + Zr(CF₃COO)₄. By a learned potential, the surface with 4 CF₃COO on its Zr atom and 4 F fewer is metastable by about 0.6 eV.", "r²SCAN+rVV10": 4.55, "HSE06-D3(BJ)": 3.82, "rev-vdW-DF2": 3.24, "RPBE": -0.81, "ωB97M-V": 4.69}], "agreement": {"margin": 0.03, "all methods but RPBE": {"on_each_member's_sign": {"agree": 4, "disagree": 0}, "on_each_pair's_order": {"agree": 5, "disagree": 1}}, "all methods": {"on_each_member's_sign": {"agree": 3, "disagree": 1}, "on_each_pair's_order": {"agree": 1, "disagree": 5}}, "HSE06-D3(BJ) against r²SCAN+rVV10": {"on_each_member's_sign": {"agree": 4, "disagree": 0}, "on_each_pair's_order": {"agree": 5, "disagree": 0, "too_close_to_tell": 1}, "mean_difference": -0.503, "mean_absolute_difference_as_percent_of_the_mean_size": 11.0, "mean_absolute_difference_in_changes_between_members_as_percent_of_their_mean_size": 43.3}, "rev-vdW-DF2 against r²SCAN+rVV10": {"on_each_member's_sign": {"agree": 4, "disagree": 0}, "on_each_pair's_order": {"agree": 5, "disagree": 0, "too_close_to_tell": 1}, "mean_difference": -1.18, "mean_absolute_difference_as_percent_of_the_mean_size": 25.9, "mean_absolute_difference_in_changes_between_members_as_percent_of_their_mean_size": 36.8}, "ωB97M-V against r²SCAN+rVV10": {"on_each_member's_sign": {"agree": 4, "disagree": 0}, "on_each_pair's_order": {"agree": 5, "disagree": 0, "too_close_to_tell": 1}, "mean_difference": 0.095, "mean_absolute_difference_as_percent_of_the_mean_size": 2.1, "mean_absolute_difference_in_changes_between_members_as_percent_of_their_mean_size": 11.5}, "RPBE against r²SCAN+rVV10": {"on_each_member's_sign": {"agree": 3, "disagree": 1}, "on_each_pair's_order": {"agree": 1, "disagree": 4, "too_close_to_tell": 1}, "mean_difference": -4.42, "mean_absolute_difference_as_percent_of_the_mean_size": 97.2, "mean_absolute_difference_in_changes_between_members_as_percent_of_their_mean_size": 236.0}}}, {"quantity": "the energy of the whole removal from this site, in eV", "methods_and_checks": ["A model of a step in thermal atomic layer etching. Materials and reagents are varied systematically, so this pair needn't be a known or workable etch. Each value is the energy of its equation's right side less the left, so a large positive one is a very unfavourable step. What isn't in square brackets is a gas. Each gas is the one written molecule, though some would condense or form dimers, as those of Al and Ga do strongly. Plane-wave PAW DFT, with no zero-point terms. Learned potentials proposed the structures, r²SCAN+rVV10 converged them, and any other method is a single point on those. RPBE has no dispersion term, so can put a state that dispersion binds, as it does a large adsorbed molecule, far too high. This sort missed our check against the temperatures at which chlorosilanes and TiCl₄ begin to etch fluoride powders, which tests only an order. Over 17 cases, the energy of an atom's whole removal from one flat face in r²SCAN+rVV10 put 28 of 38 like pairs (74%) in the measured order, where the mark was 75% and chance gives 50%. Those cases rest on seven slabs, and no other ligand or sort of surface was tested. With two or more ligands on the atom, one search alone can miss a far lower form. "], "members": [{"member": "1", "note": "[surface] + CF₃COOH → [vacancy] + ZrF₃(CF₃COO) + HF.", "r²SCAN+rVV10": 3.71, "HSE06-D3(BJ)": 3.38, "rev-vdW-DF2": 2.89, "RPBE": 1.12, "ωB97M-V": 3.75}, {"member": "2", "note": "[surface] + 2 CF₃COOH → [vacancy] + ZrF₂(CF₃COO)₂ + 2 HF.", "r²SCAN+rVV10": 3.89, "HSE06-D3(BJ)": 3.59, "rev-vdW-DF2": 3.13, "RPBE": 1.56, "ωB97M-V": 3.9}, {"member": "3", "note": "[surface] + 3 CF₃COOH → [vacancy] + ZrF(CF₃COO)₃ + 3 HF.", "r²SCAN+rVV10": 3.99, "HSE06-D3(BJ)": 3.74, "rev-vdW-DF2": 3.31, "RPBE": 1.98, "ωB97M-V": 4.01}, {"member": "4", "note": "[surface] + 4 CF₃COOH → [vacancy] + Zr(CF₃COO)₄ + 4 HF.", "r²SCAN+rVV10": 4.2, "HSE06-D3(BJ)": 3.99, "rev-vdW-DF2": 3.59, "RPBE": 2.5, "ωB97M-V": 4.21}], "agreement": {"margin": 0.03, "all methods but RPBE": {"on_each_member's_sign": {"agree": 4, "disagree": 0}, "on_each_pair's_order": {"agree": 6, "disagree": 0}}, "all methods": {"on_each_member's_sign": {"agree": 4, "disagree": 0}, "on_each_pair's_order": {"agree": 6, "disagree": 0}}, "HSE06-D3(BJ) against r²SCAN+rVV10": {"on_each_member's_sign": {"agree": 4, "disagree": 0}, "on_each_pair's_order": {"agree": 6, "disagree": 0}, "mean_difference": -0.273, "mean_absolute_difference_as_percent_of_the_mean_size": 6.9, "mean_absolute_difference_in_changes_between_members_as_percent_of_their_mean_size": 26.1}, "rev-vdW-DF2 against r²SCAN+rVV10": {"on_each_member's_sign": {"agree": 4, "disagree": 0}, "on_each_pair's_order": {"agree": 6, "disagree": 0}, "mean_difference": -0.718, "mean_absolute_difference_as_percent_of_the_mean_size": 18.2, "mean_absolute_difference_in_changes_between_members_as_percent_of_their_mean_size": 45.2}, "ωB97M-V against r²SCAN+rVV10": {"on_each_member's_sign": {"agree": 4, "disagree": 0}, "on_each_pair's_order": {"agree": 6, "disagree": 0}, "mean_difference": 0.02, "mean_absolute_difference_as_percent_of_the_mean_size": 0.5, "mean_absolute_difference_in_changes_between_members_as_percent_of_their_mean_size": 6.4}, "RPBE against r²SCAN+rVV10": {"on_each_member's_sign": {"agree": 4, "disagree": 0}, "on_each_pair's_order": {"agree": 6, "disagree": 0}, "mean_difference": -2.16, "mean_absolute_difference_as_percent_of_the_mean_size": 54.7, "mean_absolute_difference_in_changes_between_members_as_percent_of_their_mean_size": 190.4}}}, {"quantity": "the energy of the whole removal from the bulk crystal, in eV", "methods_and_checks": ["A model of a step in thermal atomic layer etching. Materials and reagents are varied systematically, so this pair needn't be a known or workable etch. Each value is the energy of its equation's right side less the left, so a large positive one is a very unfavourable step. What isn't in square brackets is a gas. Each gas is the one written molecule, though some would condense or form dimers, as those of Al and Ga do strongly. Plane-wave PAW DFT, with no zero-point terms. Learned potentials proposed the structures, r²SCAN+rVV10 converged them, and any other method is a single point on those. RPBE has no dispersion term, so can put a state that dispersion binds, as it does a large adsorbed molecule, far too high. This sort missed our check against the temperatures at which chlorosilanes and TiCl₄ begin to etch fluoride powders, which tests only an order. Over 17 cases, the energy of an atom's whole removal from one flat face in r²SCAN+rVV10 put 28 of 38 like pairs (74%) in the measured order, where the mark was 75% and chance gives 50%. Those cases rest on seven slabs, and no other ligand or sort of surface was tested. With two or more ligands on the atom, one search alone can miss a far lower form. "], "members": [{"member": "1", "note": "[Zr's share of the crystal] + CF₃COOH → ZrF₃(CF₃COO) + HF.", "r²SCAN+rVV10": 2.85, "HSE06-D3(BJ)": 2.57, "rev-vdW-DF2": 2.21, "RPBE": 0.84, "ωB97M-V": 2.88}, {"member": "2", "note": "[Zr's share of the crystal] + 2 CF₃COOH → ZrF₂(CF₃COO)₂ + 2 HF.", "r²SCAN+rVV10": 3.03, "HSE06-D3(BJ)": 2.77, "rev-vdW-DF2": 2.45, "RPBE": 1.29, "ωB97M-V": 3.03}, {"member": "3", "note": "[Zr's share of the crystal] + 3 CF₃COOH → ZrF(CF₃COO)₃ + 3 HF.", "r²SCAN+rVV10": 3.13, "HSE06-D3(BJ)": 2.93, "rev-vdW-DF2": 2.63, "RPBE": 1.7, "ωB97M-V": 3.14}, {"member": "4", "note": "[Zr's share of the crystal] + 4 CF₃COOH → Zr(CF₃COO)₄ + 4 HF.", "r²SCAN+rVV10": 3.34, "HSE06-D3(BJ)": 3.18, "rev-vdW-DF2": 2.91, "RPBE": 2.23, "ωB97M-V": 3.34}], "agreement": {"margin": 0.03, "all methods but RPBE": {"on_each_member's_sign": {"agree": 4, "disagree": 0}, "on_each_pair's_order": {"agree": 6, "disagree": 0}}, "all methods": {"on_each_member's_sign": {"agree": 4, "disagree": 0}, "on_each_pair's_order": {"agree": 6, "disagree": 0}}, "HSE06-D3(BJ) against r²SCAN+rVV10": {"on_each_member's_sign": {"agree": 4, "disagree": 0}, "on_each_pair's_order": {"agree": 6, "disagree": 0}, "mean_difference": -0.225, "mean_absolute_difference_as_percent_of_the_mean_size": 7.3, "mean_absolute_difference_in_changes_between_members_as_percent_of_their_mean_size": 26.8}, "rev-vdW-DF2 against r²SCAN+rVV10": {"on_each_member's_sign": {"agree": 4, "disagree": 0}, "on_each_pair's_order": {"agree": 6, "disagree": 0}, "mean_difference": -0.537, "mean_absolute_difference_as_percent_of_the_mean_size": 17.4, "mean_absolute_difference_in_changes_between_members_as_percent_of_their_mean_size": 45.2}, "ωB97M-V against r²SCAN+rVV10": {"on_each_member's_sign": {"agree": 4, "disagree": 0}, "on_each_pair's_order": {"agree": 6, "disagree": 0}, "mean_difference": 0.01, "mean_absolute_difference_as_percent_of_the_mean_size": 0.3, "mean_absolute_difference_in_changes_between_members_as_percent_of_their_mean_size": 6.4}, "RPBE against r²SCAN+rVV10": {"on_each_member's_sign": {"agree": 4, "disagree": 0}, "on_each_pair's_order": {"agree": 6, "disagree": 0}, "mean_difference": -1.57, "mean_absolute_difference_as_percent_of_the_mean_size": 50.9, "mean_absolute_difference_in_changes_between_members_as_percent_of_their_mean_size": 191.7}}}]}